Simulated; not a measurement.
{"formula": "BaTe6", "space_group": "P2_1/m", "property": "electric field gradients and quadrupole couplings", "method": {"name": "r²SCAN+rVV10", "program": "dft", "known_error": "In our tests on 74 crystals, 83 quadrupole couplings of various elements lay typically 10% from the measured ones, and within 25% four times in five, though small ones can be far off."}, "notes": ["The gradients are for atoms at rest. Vzz is the tensor's principal value of largest size. A coupling is the size of eQVzz/h, for the isotope's tabulated quadrupole moment Q (Stone, IAEA, INDC(NDS)-0833, 2021). A site's number counts its element's sites in the structure's order.", "Spin–orbit coupling is left out, which can move the gradients at and beside Te. In our tests it moved some heavy elements' by next to nothing, and Bi's in Bi₂Se₃ by over half."], "caution": "Some of these results are doubtful; see the notes after them.", "structure": {"cell": {"a": 6.424, "b": 6.187, "c": 13.047, "beta": 101.02}, "sites": [["Ba", "2e", 0.1416, 0.25, 0.3735], ["Te", "2e", 0.0259, 0.25, 0.0254], ["Te", "2e", 0.1518, 0.25, 0.6832], ["Te", "2e", 0.3811, 0.25, 0.8925], ["Te", "2e", 0.6606, 0.25, 0.7015], ["Te", "2e", 0.6604, 0.25, 0.1249], ["Te", "2e", 0.6892, 0.25, 0.4898]], "relaxed_in": "r²SCAN+rVV10", "starting_structure": "a calculated one from the Open Quantum Materials Database"}, "values": {"sites": {"Ba": {"Vzz_1e21_V_per_m2": 6.72, "asymmetry": 0.82, "Vzz_axis": "along c", "isotope": "137Ba", "quadrupole_coupling_size_MHz": 38.3, "highest_NQR_line_MHz": 21.2}, "Te1": {"Vzz_1e21_V_per_m2": -76.2, "asymmetry": 0.41}, "Te2": {"Vzz_1e21_V_per_m2": -61.4, "asymmetry": 0.43}, "Te3": {"Vzz_1e21_V_per_m2": -48.4, "asymmetry": 0.4}, "Te4": {"Vzz_1e21_V_per_m2": -73.8, "asymmetry": 0.49}, "Te5": {"Vzz_1e21_V_per_m2": -39.6, "asymmetry": 0.47}, "Te6": {"Vzz_1e21_V_per_m2": 69.3, "asymmetry": 0.19}}}, "ground_state": {"method": "r²SCAN+rVV10", "program": "dft", "energy_above_hull_meV_per_atom": 111, "magnetic_order": "none"}, "notes_on_the_results": {"notes": ["At Te1, Te2, Te3, Te4, Te5 and Te6, a coarser mesh of k-points may change the gradient by up to a quarter, or by 0.04 × 10²¹ V/m² where it is small.", "Where the asymmetry is near 1, Vzz's sign and axis say little."]}, "run_times": {"this_property": ["r²SCAN+rVV10 single point with electric field gradients, 2 runs (14 atoms): 24 s (180 k-points) and 34 s (396 k-points) on 16 vCPUs (AMD EPYC)."]}}